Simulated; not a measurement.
{"formula": "LiTlMnI4", "space_group": "I-4", "property": "magnetic ordering temperature, exchange couplings and magnons", "method": {"name": "r²SCAN+U+rVV10 (U = 1.7 eV on Mn) fit to collinear orders' energies, with a classical Monte Carlo", "program": "The DFT code and UppASD 6.0.2", "known_error": "On oxides and fluorides with a U it was mostly too low, and came within a quarter of the measured ordering temperature for 7 of 9 in our first test but only 1 of 11 in a second, where it gave 0.1 to 2 times the measured one, and it was far too high for a ferromagnetic iodide."}, "notes": ["The couplings are from the energies of collinear orders, with the relaxed crystal held. 12 runs were made, in cells of up to 28 atoms. The k-meshes have 12 to 27 points.", "The magnons are from linear spin-wave theory without anisotropy.", "The Curie–Weiss temperature is much rougher than an ordering temperature, and can have the wrong sign where couplings compete.", "A coupling's neighbours are the number of such pairs that an atom of its first site has, on average.", "With the same couplings, quantum spins S would have mean-field and Curie–Weiss temperatures (S + 1)/S times as large as these classical ones.", "With a U the couplings and magnons may still be too strong. Classical spins order too low, which can hide that in the temperature.", "The values leave out spin–orbit coupling.", "The remaining notes are on the crystal's structure and ground state.", "In our tests on five chlorides and bromides, the gap in r²SCAN with a U was up to 1.5 eV too narrow.", "With spin–orbit coupling a gap in r²SCAN+U+rVV10 is usually too narrow, so it needn't be nearer the real one than the gap without.", "r²SCAN+U+rVV10 can choose the wrong magnetic order, or give one to a crystal that really has none."], "caution": "Some of these results are doubtful; see the notes after them.", "structure": {"cell": {"a": 7.739, "c": 8.877}, "sites": [["Li", "2a", 0, 0, 0], ["Tl", "2b", 0, 0, 0.5], ["Mn", "2c", 0, 0.5, 0.25], ["I", "8g", 0.2002, 0.2224, 0.1612]], "relaxed_in": "r²SCAN+U+rVV10 (U = 1.7 eV on Mn)", "starting_structure": "a calculated one from the Alexandria database"}, "values": {"neel_temperature_K": 2.1, "mean_field_temperature_K": 3.4, "curie_weiss_temperature_K": -7.6, "model_keeps_the_order": true, "magnon_bandwidth_meV": 0.56, "fastest_magnon_speed_km_per_s": 0.37, "slowest_magnon_speed_km_per_s": 0.17, "mean_spins_with_what_they_induce_μB": {"Mn": 5.0}, "chief_couplings": [{"pair": "Mn–Mn", "distance_Å": 7.05, "neighbours": 8, "spins": "opposed", "J_meV": -0.18}, {"pair": "Mn–Mn", "distance_Å": 7.74, "neighbours": 4, "spins": "parallel", "J_meV": -0.13}, {"pair": "Mn–Mn", "distance_Å": 8.88, "neighbours": 2, "spins": "parallel", "J_meV": -0.01}]}, "ground_state": {"method": "r²SCAN+U+rVV10", "program": "dft", "energy_above_hull_meV_per_atom": 69, "magnetic_order": "antiferromagnetic"}, "notes_on_the_results": {"notes": ["They are fitted to E = −Σ J e·e over pairs of unit vectors, so a positive J favours parallel spins. There are 3 couplings, out to 8.9 Å, which take in those of longer bonds. The fit misses the energies by 0.01 meV per spin, where those energies span 1.4 meV per spin.", "All of one atom's couplings add up to: Mn +0.89 meV. In such a sum each counts as positive where it favours this order. In the model, parallel spins lie 1.4 meV per spin above this order, with the structure held.", "In the model this order is stable against every small turn, so no spiral, canting or other order lies lower.", "Couplings that oppose this order cancel 38% of those that favour it. The Monte Carlo's figure is sensitive to errors in that share.", "The remaining notes are on the crystal's structure and ground state.", "The crystal's relaxation moved far from the starting structure.", "The spins lie 7.0 Å or more apart and hardly couple, so they would be paramagnetic at all but the lowest temperatures."]}, "run_times": {"this_property": ["r²SCAN+U+rVV10 single point, 2 runs (14 atoms, 3×3×3 k-mesh, spin-polarised): 32 to 41 s each on 4 vCPUs (Intel Xeon).", "r²SCAN+U+rVV10 single point, 10 runs (spin-polarised): from 11 s (14 atoms, 24 k-points) to 39 s (28 atoms, 12 k-points) on 16 vCPUs (Intel Xeon), summing to 3.8 min.", "UppASD, classical Heisenberg Monte Carlo temperature scan with the model's ground state and spin waves (2 spins and 14 couplings per cell, supercells of some thousands of spins): 19 s on 16 vCPUs (AMD EPYC).", "Together these used 71 vCPU-minutes."]}}